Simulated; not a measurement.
{"material": "ZrO2 with Sb on 18.8% of the cation sites and compensating vacancies on 4.69% of the O sites, stress-free", "series": ["ZrO2 with 6 X on cation sites and 3 anion vacancies, in a cell of 32 formula units, stress-free: the element X changes", "Fluorite oxides with 6 Sb on cation sites and 3 anion vacancies, in a cell of 32 formula units, stress-free: the host changes", "ZrO2 with 2n Sb on cation sites and n anion vacancies, in a cell of 32 formula units, stress-free: the number n changes"], "method": "Plane-wave PAW DFT in our DFT code, with static nuclei, in a neutral periodic cell of 32 formula units, Zr26Sb6O61. Structures were searched with the learned potential PET-MAD, which also proposed the steps, and relaxed on r²SCAN+rVV10's forces at the k-point (¼, ¼, ¼). Values in r²SCAN, PBEsol and LDA are each relaxed again in that functional, on its own lattice, and HSE06's are single points on the r²SCAN+rVV10 structures. Energies, gaps and charges are taken on four k-points that include Γ, after a search for lower electronic states, which also tries spin in the main method, and in the others if the gap is narrow. A gap is between the last filled and the first empty level there, a defect's included. The smooth cutoff is centred at 570 eV, or 510 eV in HSE06. The cell's edges are free and its angles held. The polar phase's long axis is a, its polar and spacer layers alternate along b, and its polar axis is c. Space groups are those of the pure oxides. The starting state was tested for a plateau by relaxing its atoms further, towards 0.001 eV/Å, and then its cell if they moved, and any fall of over 0.5 meV per formula unit was kept. The reversed states and any minimum on a route weren't tested so. The cations are in one fixed quasi-random arrangement. Coordinations are Hoppe's effective ones, with their weighted bond lengths. The dopants' and vacancies' sites aren't searched again in the reversed state, so it can differ in energy. Uniform reversal is a climbing elastic band on which the rows of anions along c are held in step, as is the ions' net shift along a and b. The atoms are otherwise free. A barrier is its top over the starting state. That top wasn't tested for a second unstable direction, so a lower way may lie beside it. The polarisation is half the charge that a reversal moves along c, by Berry phases. Those phases, and the images' and the reversed state's energies, are at (¼, ¼, ¼). The steepest slope is the field along c at which the band's own path would run downhill throughout. Nothing is relaxed in a field, so it only estimates the intrinsic coercive field. Real films switch by nuclei and moving walls, at lower fields. The free path holds no atoms, and its barrier depends on the cell's size. It was searched with PET-MAD, on which its way between the saddles rests. The other methods have only the saddle that is highest in the main one.", "known_errors": ["The checks against measurements give mean differences, for r²SCAN+rVV10 unless another method is named. Our marks were set beforehand. A value's is in brackets, and changes between compositions or stresses have to be within 50% of their size, with 80% going the right way.", "The polarisation by the tetragonal route, against spontaneous ones inferred from Y-doped HfO2 films: 12% off on 3 values (mark 20%). This met our marks.", "That polarisation, against √3 times the remanent one of (111) HfO2 films with Ce, Y or Zr: 2.1 times as large on 5 values (mark 20%); the changes are 46% off; 2 of 2 go the right way. This missed our marks. A remanent value counts only the part of a film that is polar and switches.", "The steepest slope of a uniform reversal's energy against its polarisation, on the route where it's least, against the coercive fields along c of (111) HfO2 films with Ce, Y or Zr: 7.7 times as large on 5 values (mark 50%). This missed our marks. Films switch by nuclei and moving walls.", "Barriers have no measured values. Other dopants weren't checked, nor the effects of vacancies or strain.", "VASP's r²SCAN+rVV10 differs by 4% on 22 barriers (of 74 meV per formula unit on average).", "In undoped crystals, on 24 barriers (of 106 meV per formula unit on average), the differences from the RPA are 5% for r²SCAN+rVV10, 7% for r²SCAN, 5% for PBEsol, 9% for LDA and 12% for HSE06.", "The free path is searched twice, the second time harder, and the lower sound one is kept. ", "Our DFT code warns that the Berry phases' mesh is coarse, but 2×2×4 k-points changed 15 polarisations by 0.3% at most.", "Another quasi-random arrangement of the dopants changed 48 uniform barriers by 11% on average, and 37 meV per formula unit at most."], "starting_state": {"r²SCAN+rVV10": {"a_b_c_A": [5.347, 5.101, 5.137], "volume_per_cation_site_A3": 35.03, "by_element": {"Sb": {"coordination": 4.3, "bond_A": 2.117, "bader_charge_e": 1.99}, "Zr": {"coordination": 6.4, "bond_A": 2.136, "bader_charge_e": 2.68}, "O": {"coordination": 3.2, "bond_A": 2.135, "bader_charge_e": -1.34}}, "mean_anion_shifts_from_fluorite_A": {"tetragonal_along_a": 0.372, "polar_along_c": 0.238, "antipolar_along_c": 0.287}}, "gap_eV": {"r²SCAN+rVV10": 2.67, "HSE06": 3.37}}, "uniform_reversal": {"by the tetragonal structure": {"motion": "The threefold oxygens go back through their fluorite sites, and the same layers end polar.", "no_band_to_a_reversed_state": "In r²SCAN+rVV10 the reversed state relaxed to a structure nearer to the tetragonal phase. It ended 0.34 Å rms from the pure tetragonal phase, with 2 atoms over 0.7 Å from its sites, and 17% of the way to the antipolar phase.", "r²SCAN+rVV10": {"tetragonal_minimum": "a distorted one, in which only 49% of the Hf and Zr that could have eight bonds keep them", "anions'_mean_travel_against_the_cations_A": 0.229, "effective_charge_of_an_anion_over_that_travel_e": -1.92, "images": {"charge_switched_uC_per_cm2": [0.0, 5.4, 12.9, 21.6, 29.5, 35.3, 38.4], "energy_meV_per_formula_unit": [0.0, 9.3, 27.7, 36.1, 27.4, 11.0, 3.0], "largest_force_left_eV_per_A": 0.06}}, "top": {"r²SCAN+rVV10": {"a_b_c_A": [5.313, 5.13, 5.139], "volume_per_cation_site_A3": 35.02, "by_element": {"Sb": {"coordination": 4.4, "bond_A": 2.14, "bader_charge_e": 1.99}, "Zr": {"coordination": 6.1, "bond_A": 2.129, "bader_charge_e": 2.68}, "O": {"coordination": 3.1, "bond_A": 2.133, "bader_charge_e": -1.34}}, "mean_anion_shifts_from_fluorite_A": {"tetragonal_along_a": 0.321, "polar_along_c": 0.105, "antipolar_along_c": 0.154}}, "gap_eV": {"r²SCAN+rVV10": 2.88, "HSE06": 3.59}}}, "with the layers changing roles": {"motion": "The spacer layers turn polar as the polar ones turn into spacers. Halfway is the Pbcn structure, or the tetragonal one where the antipolar shift vanishes.", "no_band_to_a_reversed_state": "In r²SCAN+rVV10 the reversed state relaxed to a structure nearer to the tetragonal phase. It ended 0.37 Å rms from the pure tetragonal phase, with 4 atoms over 0.7 Å from its sites, and 19% of the way to the antipolar phase."}, "across the cation planes": {"motion": "The threefold oxygens go on through a plane of cations, by the Pbcm structure. That moves charge the opposite way to the other two routes.", "barrier_meV_per_formula_unit": {"r²SCAN+rVV10": 148.7, "r²SCAN": 161.3, "PBEsol": 146.5, "LDA": 140.5, "HSE06": 180.7}, "polarisation_uC_per_cm2": {"r²SCAN+rVV10": 73.1, "r²SCAN": 74.3, "PBEsol": 72.2, "LDA": 72.2}, "steepest_slope_as_a_field_there_and_back_MV_per_cm": {"r²SCAN+rVV10": [16.8, 9.7], "r²SCAN": [17.4, 10.6], "PBEsol": [16.9, 10.5], "LDA": [17.2, 10.3]}, "reversed_state's_energy_meV_per_formula_unit": {"r²SCAN+rVV10": 52.9, "r²SCAN": 57.2, "PBEsol": 48.4, "LDA": 45.3}, "r²SCAN+rVV10": {"anions'_mean_travel_against_the_cations_A": 0.774, "effective_charge_of_an_anion_over_that_travel_e": -2.16, "images": {"charge_switched_uC_per_cm2": [0.0, 7.0, 16.8, 29.8, 44.4, 60.2, 77.5, 99.5, 120.0, 136.8, 146.2], "energy_meV_per_formula_unit": [0.0, 9.0, 40.5, 85.2, 122.6, 143.0, 148.8, 131.3, 90.2, 60.6, 52.9], "largest_force_left_eV_per_A": 0.05}}, "top": {"r²SCAN+rVV10": {"a_b_c_A": [5.369, 5.018, 5.067], "volume_per_cation_site_A3": 34.13, "by_element": {"Sb": {"coordination": 4.3, "bond_A": 2.121, "bader_charge_e": 1.98}, "Zr": {"coordination": 6.1, "bond_A": 2.133, "bader_charge_e": 2.66}, "O": {"coordination": 3.0, "bond_A": 2.123, "bader_charge_e": -1.33}}, "mean_anion_shifts_from_fluorite_A": {"tetragonal_along_a": 0.389, "polar_along_c": 0.645, "antipolar_along_c": 0.62}}, "gap_eV": {"r²SCAN+rVV10": 2.45, "HSE06": 3.16}}}}, "lowest_free_path_found": {"search": "PET-MAD relaxed 2 paths, towards 1 reversed state. The one that was kept, by its r²SCAN+rVV10 top, began as the route across the cation planes, taken by single rows of oxygen. It has 8 high summits in PET-MAD, of which r²SCAN+rVV10 refined 2.", "barrier_meV_per_formula_unit": {"r²SCAN+rVV10": 69.9, "r²SCAN": 74.1, "PBEsol": 67.4, "LDA": 66.0, "HSE06": 81.3}, "r²SCAN+rVV10": {"barrier_eV_per_cell": 2.24, "barrier_over_the_lowest_uniform_one": 0.47, "rows_of_oxygen_at_the_top": {"under a fifth of the way": 0, "on their way": 2, "over four fifths of the way": 6}}, "top": {"r²SCAN+rVV10": {"a_b_c_A": [5.298, 5.094, 5.145], "volume_per_cation_site_A3": 34.71, "by_element": {"Sb": {"coordination": 4.5, "bond_A": 2.129, "bader_charge_e": 1.99}, "Zr": {"coordination": 6.4, "bond_A": 2.138, "bader_charge_e": 2.68}, "O": {"coordination": 3.2, "bond_A": 2.137, "bader_charge_e": -1.34}}, "mean_anion_shifts_from_fluorite_A": {"tetragonal_along_a": 0.304, "polar_along_c": 0.905, "antipolar_along_c": 0.845}}, "gap_eV": {"r²SCAN+rVV10": 2.51, "HSE06": 3.2}}}, "changes": {"from": "ZrO2, stress-free", "the barrier to uniform reversal across the cation planes, in meV per formula unit": {"r²SCAN+rVV10": 19.6, "r²SCAN": 18.9, "PBEsol": 11.7, "LDA": 9.8, "HSE06": 16.9, "methods_agree_on_the_sign": "yes"}, "the barrier on the lowest free path found, in meV per formula unit": {"r²SCAN+rVV10": 27.7, "r²SCAN": 33.3, "PBEsol": 25.8, "LDA": 27.7, "HSE06": 40.4, "methods_agree_on_the_sign": "yes", "note": "The two paths lead to different reversed states, by different routes, which the methods can rank differently. The two paths differ in kind, as only one has its rows in step at its top."}, "the polarisation that reverses across the cation planes, in μC/cm²": {"r²SCAN+rVV10": 6.6, "r²SCAN": 6.5, "PBEsol": 6.0, "LDA": 6.1, "methods_agree_on_the_sign": "yes"}}, "r²SCAN+rVV10_structure_at_the_top_across_the_cation_planes": {"cell_A": [[10.737, 0.0, 0.0], [0.0, 10.037, 0.0], [0.0, 0.0, 10.134]], "fractional_positions": {"Sb": "0.0183 0.9881 0.9529; 0.2400 0.5221 0.2303; 0.4850 0.2474 0.2260; 0.5183 0.4903 0.4733; 0.5007 0.7342 0.6862; 0.7335 0.5247 0.2341", "Zr": "0.0125 0.0217 0.4633; 0.9964 0.2334 0.2039; 0.9792 0.2334 0.7313; 0.0089 0.5056 0.9787; 0.0162 0.5154 0.4835; 0.9867 0.7444 0.2255; 0.9815 0.7373 0.7334; 0.2359 0.0199 0.2329; 0.2364 0.0026 0.7284; 0.2676 0.2347 0.9587; 0.2609 0.2349 0.4981; 0.2144 0.4946 0.7321; 0.2690 0.7276 0.9714; 0.2587 0.7618 0.4759; 0.5092 0.0068 0.9844; 0.5158 0.0174 0.4711; 0.4813 0.2410 0.7251; 0.5096 0.5161 0.9533; 0.4804 0.7469 0.2277; 0.7308 0.0198 0.2256; 0.7325 0.0105 0.7212; 0.7542 0.2390 0.9566; 0.7688 0.2395 0.4919; 0.7343 0.5053 0.7247; 0.7600 0.7383 0.9720; 0.7777 0.7527 0.4775", "O": "0.1520 0.1741 0.1106; 0.1290 0.1714 0.3534; 0.1196 0.1385 0.6056; 0.1264 0.1501 0.8499; 0.0207 0.4232 0.2002; 0.1976 0.4231 0.5144; 0.0438 0.4214 0.7339; 0.1871 0.4166 0.9524; 0.1345 0.6461 0.1003; 0.1255 0.6465 0.3466; 0.1330 0.6482 0.5990; 0.1201 0.6442 0.8491; 0.0586 0.9333 0.2529; 0.1968 0.9425 0.4642; 0.0540 0.9256 0.7546; 0.2042 0.9125 0.9543; 0.3693 0.0909 0.0934; 0.3740 0.1068 0.3512; 0.3758 0.0908 0.6011; 0.3784 0.0875 0.8458; 0.4440 0.3091 0.4984; 0.2990 0.3098 0.7229; 0.4428 0.3281 0.9398; 0.3802 0.5948 0.1015; 0.3616 0.6192 0.3534; 0.3606 0.5906 0.8438; 0.3055 0.8343 0.2309; 0.4483 0.8284 0.4628; 0.2938 0.8224 0.6848; 0.4459 0.8180 0.0029; 0.6111 0.1614 0.0960; 0.6258 0.1664 0.3464; 0.6242 0.1475 0.5993; 0.6185 0.1358 0.8459; 0.5503 0.4379 0.2763; 0.6982 0.4239 0.4933; 0.5535 0.4284 0.7190; 0.6863 0.4233 0.9386; 0.6271 0.6376 0.1036; 0.6447 0.6655 0.3475; 0.6616 0.6629 0.6070; 0.6211 0.6567 0.8494; 0.5566 0.9320 0.2273; 0.6988 0.9362 0.4625; 0.5594 0.9164 0.7065; 0.6949 0.9249 0.9920; 0.8407 0.1518 0.1167; 0.8762 0.1228 0.3503; 0.8772 0.0945 0.6018; 0.8659 0.0960 0.8501; 0.9433 0.3325 0.4957; 0.7992 0.3124 0.7196; 0.9368 0.3233 0.9586; 0.8753 0.6184 0.1002; 0.8860 0.6172 0.3547; 0.8868 0.6005 0.6038; 0.8697 0.5918 0.8500; 0.8220 0.8456 0.2295; 0.9566 0.8346 0.4936; 0.8096 0.8309 0.7266; 0.9448 0.8047 0.9510"}}, "run_times": ["tighter r²SCAN+rVV10 relaxations of the phases in our DFT code, 12 runs (93 atoms): 45 to 363 s each on 8 vCPUs (AMD EPYC, Intel Xeon).", "one route's r²SCAN+rVV10 relaxations and elastic bands in our DFT code, with starts and steps from PET-MAD, 3 runs (93 atoms): 323 to 2,199 s each on 8 vCPUs (AMD EPYC, Intel Xeon).", "a search for paths with PET-MAD, and its r²SCAN+rVV10 saddles in our DFT code, 2 runs (93 atoms): 886 to 1,455 s each on 8 vCPUs (AMD EPYC, Intel Xeon).", "r²SCAN+rVV10 single points in our DFT code, with a search for lower electronic states and Bader charges (93 atoms): 1,090 s on 8 vCPUs (AMD EPYC).", "the phases, bands and saddle relaxed again in r²SCAN, in our DFT code, with steps from PET-MAD (93 atoms): 931 s on 8 vCPUs (AMD EPYC).", "tighter r²SCAN relaxations of the phases in our DFT code (93 atoms): 227 s on 8 vCPUs (AMD EPYC).", "r²SCAN single points in our DFT code, with a search for lower electronic states (93 atoms): 418 s on 8 vCPUs (AMD EPYC).", "the phases, bands and saddle relaxed again in PBEsol, in our DFT code, with steps from PET-MAD (93 atoms): 1,958 s on 8 vCPUs (Intel Xeon).", "tighter PBEsol relaxations of the phases in our DFT code (93 atoms): 386 s on 8 vCPUs (Intel Xeon).", "PBEsol single points in our DFT code, with a search for lower electronic states (93 atoms): 89 s on 8 vCPUs (AMD EPYC).", "the phases, bands and saddle relaxed again in LDA, in our DFT code, with steps from PET-MAD (93 atoms): 791 s on 8 vCPUs (AMD EPYC).", "tighter LDA relaxations of the phases in our DFT code (93 atoms): 130 s on 8 vCPUs (AMD EPYC).", "LDA single points in our DFT code, with a search for lower electronic states (93 atoms): 180 s on 8 vCPUs (Intel Xeon).", "HSE06 single points in our DFT code, with a search for lower electronic states (93 atoms): 2,377 s on 16 vCPUs (Intel Xeon).", "r²SCAN+rVV10 single points in our DFT code, with a search for lower electronic states and Berry phases (93 atoms): 1,422 s on 8 vCPUs (Intel Xeon).", "r²SCAN single points in our DFT code, with a search for lower electronic states and Berry phases (93 atoms): 720 s on 8 vCPUs (Intel Xeon).", "PBEsol single points in our DFT code, with a search for lower electronic states and Berry phases (93 atoms): 124 s on 8 vCPUs (AMD EPYC).", "LDA single points in our DFT code, with a search for lower electronic states and Berry phases (93 atoms): 102 s on 8 vCPUs (AMD EPYC).", "r²SCAN+rVV10 single points in our DFT code, with a search for lower electronic states, 2 runs (93 atoms): 271 to 505 s each on 8 vCPUs (Intel Xeon)."]}